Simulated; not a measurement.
{"formula": "WMo2Se6", "space_group": "P-6m2", "property": "refractive index and optical absorption", "method": {"name": "r²SCAN with spin–orbit coupling, by independent particles, with the shift that would give HSE06's gap without the coupling, and without excitons, local fields or phonons", "program": "dft", "known_error": "In our tests it missed 15 measured gaps of compounds of Tl, Pb or Bi by 0.4 eV on average, mostly too low, and eight refractive indices were 4% too high."}, "notes": ["Each transition is smeared by 0.1 eV, which limits how well an onset is placed.", "Local fields would lower the index and the absorption most for light polarised perpendicular to its layers. In our tests on four layered semiconductors, that index less the one within the layers was 0.2 to 0.6 too high, so a large birefringence may be half the real one, and a small one many times too small or of the wrong sign.", "The onsets share the error of HSE06's gap. In our tests on 150 semiconductors to which it gave 1 to 4 eV, HSE06 missed the measured gap by 0.3 eV on average, and was up to about 1 eV too narrow in ionic ones."], "caution": "Some of these results are doubtful; see the notes after them.", "structure": {"cell": {"a": 3.303, "c": 20.28}, "sites": [["W", "1a", 0, 0, 0], ["Mo", "2h", "1/3", "2/3", 0.3235], ["Se", "2g", 0, 0, 0.2417], ["Se", "2g", 0, 0, 0.4052], ["Se", "2h", "1/3", "2/3", 0.0821]], "relaxed_in": "r²SCAN+rVV10", "starting_structure": "a calculated one from the Alexandria database"}, "values": {"refractive_index_at_long_wavelengths": 3.48, "electronic_permittivity": 12.1, "refractive_index_at_589_nm": 4.23, "refractive_index_at_589_nm_by_polarisation": {"across c": 4.65, "along c": 3.24}, "birefringence_at_long_wavelengths": 0.763, "birefringence_at_589_nm": 1.406, "abbe_number": null, "onset_of_direct_absorption_at_1_per_μm_eV": 1.7, "onset_above_band_gap_eV": 0.28, "onset_of_direct_absorption_at_10_per_μm_eV": 2.06, "direct_absorption_at_589_nm_per_μm": 11, "efficiency_of_an_ideal_solar_cell_0.5_μm_thick_by_direct_absorption_percent": 23.9}, "ground_state": {"method": "r²SCAN+rVV10", "program": "dft", "energy_above_hull_meV_per_atom": 9, "magnetic_order": "none"}, "notes_on_the_results": {"notes": ["Every transition is moved up by 0.32 eV, which without the coupling would make the least direct gap 1.70 eV, as in HSE06. The coupling narrows r²SCAN's least direct gap by 0.25 eV, to 1.13 eV, which the shift makes 1.45 eV. It narrows r²SCAN's band gap by 0.05 eV, and the same change turns the 1.48 eV in HSE06 into 1.42 eV.", "Some polarisation reaches 1 per μm at 1.69 eV, and at 2.44 eV all of them do, a spread of 0.75 eV. By axis, it is first reached at 1.69 eV across c and 2.44 eV along c.", "Up to 8 eV, the mean ε₂, smoothed, has peaks of 16 at 3.3 eV and 14 at 5.2 eV.", "Light of 589 nm lies above the direct gap, so the index there is the real part of a complex one, which we haven't tested and which can change fast with the wavelength. The mean index rises by 0.3800 from 656 to 486 nm, for an Abbe number of 8.5, which doesn't count, since the crystal absorbs at or near those wavelengths.", "Sunlight (AM1.5G) offers 32.0 mA/cm² above the band gap of 1.42 eV, of which a film 500 nm thick on a mirror, with no reflection at its front, absorbs 23.2. With only the radiative loss of a perfect absorber with that gap, a film's efficiency would be 23.9%.", "Without the coupling, by the same functional and shift, absorption would reach 1 per μm at 1.80 eV, which is 0.32 eV above its band gap of 1.48 eV; the spread between polarisations would be 0.78 eV; at 589 nm the absorption would be 13 per μm and the index 4.23; a film's efficiency would be 21.9%.", "The remaining notes are on the crystal's structure and ground state.", "At its size, the gap in r²SCAN+rVV10 is typically 20 to 40% too narrow, by our tests, and can be under half the real one."]}, "run_times": {"this_property": ["r²SCAN single point, 2 runs (9 atoms): 10 s (98 k-points) and 17 s (242 k-points) on 4 vCPUs (AMD EPYC).", "r²SCAN single point with band energies, 2 runs (9 atoms, 98 k-points): 17 s (bands at 18 k-points) and 20 s (bands at 47 k-points) on 4 vCPUs (AMD EPYC).", "HSE06 single point with band energies (9 atoms, 128 k-points, bands at 3 k-points): 48 s on 16 vCPUs (AMD EPYC).", "r²SCAN+SOC single point with band energies (9 atoms, 98 k-points, with a search for the band edges over many further k-points): 19 s on 16 vCPUs (AMD EPYC).", "r²SCAN+SOC single point with independent-particle optics (9 atoms, 162 k-points, 20,250-point k-mesh for the optics, 104 empty bands): 25 min on 32 vCPUs (AMD EPYC).", "r²SCAN single point with independent-particle optics (9 atoms, 162 k-points, 20,250-point k-mesh for the optics, 52 empty bands): 8.1 min on 16 vCPUs (AMD EPYC).", "r²SCAN single point with independent-particle optics (9 atoms, 162 k-points, 52 empty bands): 7.3 min on 4 vCPUs (AMD EPYC).", "Together these used 17 vCPU-hours."]}}